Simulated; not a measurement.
{"formula": "La2Si2O7", "space_group": "P1", "property": "point defect", "of": {"defect": "F on O's site", "site": ["O", "1a", 0.6385, 0.0407, 0.01]}, "method": {"name": "r²SCAN supercell at one k-point, searched from several starting structures in PBEsol, corrected for its size, and set against HSE06's band edges", "program": "VASP 6.6.1, with our DFT code for the band edges and the permittivity, and pydefect 0.10.1 for the correction"}, "notes": ["Charges from +1 to −3 were calculated, in a supercell of 66 atoms whose images lie 9.6 Å apart. There, at one mean-value k-point, away from Γ, VASP relaxed 19 defect structures with PBEsol, and then, with r²SCAN, the best at each charge that the defect held. A relaxation stops, often at its first step in the second functional, once it is predicted to gain under 4 meV more in the first or 8 meV in the second, and that gain is counted. One that runs out of steps may have up to 50 meV left. The size correction (after Kumagai and Oba) uses a static permittivity of 11.5 to 14.9 by axis. Of three sites it is on the one that is lowest at a charge of +1, by 0.43 and 1.51 eV in PBEsol. Its other charges were started only there, and on another site its levels may differ. Of the 14 sites that O has, only three were calculated.", "The remaining notes are on the crystal's structure and ground state.", "The gap in r²SCAN is typically 20 to 30% too narrow, by our tests."], "caution": "Some of these results are doubtful; see the notes after them.", "values": {"host_band_gap_eV": 6.16, "stable_charges": [1, 0], "further_charges_may_be_stable": true, "transition_levels": [{"charges": "+1/0", "above_valence_band_eV": null, "below_conduction_band_eV": null}], "formation_energy_with_fermi_level_at_valence_band_top_eV": {"+1": -3.13, "0": null}, "formation_energy_with_fermi_level_in_mid_gap_eV": -0.05, "growth_for_these_energies": {"favours_the_defect": "most", "chemical_potentials_from_elements_at_0_K_eV": {"F": -5.04, "O": -4.55}, "in_equilibrium_with": ["elemental Si", "solid La₃Si₂O₈F (structure by analogy)", "solid LaSiO₃F from the Materials Project"]}, "unpaired_electrons": {"+1": 0, "0": 1}}, "structure": {"cell": {"a": 6.768, "b": 6.952, "c": 6.988, "alpha": 63.68, "beta": 88.03, "gamma": 88.82}, "sites": [["La", "1a", 0, 0, 0], ["La", "1a", 0.0624, 0.5271, 0.481], ["La", "1a", 0.3081, 0.003, 0.4921], ["La", "1a", 0.5745, 0.4412, 0.8538], ["Si", "1a", 0.1111, 0.4818, 0.9661], ["Si", "1a", 0.4614, 0.8725, 0.0539], ["Si", "1a", 0.5766, 0.4371, 0.3561], ["Si", "1a", 0.8082, 0.0183, 0.497], ["O", "1a", 0.0267, 0.6077, 0.0987], ["O", "1a", 0.2397, 0.6227, 0.7421], ["O", "1a", 0.2565, 0.2794, 0.0967], ["O", "1a", 0.3138, 0.9631, 0.857], ["O", "1a", 0.3205, 0.8202, 0.2652], ["O", "1a", 0.3667, 0.3552, 0.4779], ["O", "1a", 0.5556, 0.6257, 0.107], ["O", "1a", 0.6385, 0.0407, 0.01], ["O", "1a", 0.6437, 0.8488, 0.6441], ["O", "1a", 0.6755, 0.2317, 0.3233], ["O", "1a", 0.7085, 0.5079, 0.4982], ["O", "1a", 0.9316, 0.3906, 0.874], ["O", "1a", 0.9541, 0.9165, 0.3747], ["O", "1a", 0.9636, 0.1155, 0.6073]], "relaxed_in": "r²SCAN", "starting_structure": "a guess, made by putting other elements into another crystal's structure, and relaxing or resizing it with learned potentials"}, "ground_state": {"method": "r²SCAN", "program": "our DFT code", "energy_above_hull_meV_per_atom": 18, "magnetic_order": "none"}, "notes_on_the_results": {"notes": ["Aligned by the mean electrostatic potential, HSE06's valence-band top lies 0.78 eV below r²SCAN's, and its conduction-band bottom 0.36 eV above r²SCAN's, whose gap is 5.02 eV with the supercell's settings. Unless it is said below, a deep level stays put while those edges move, so its depth changes by that edge's shift.", "The charges' crossing (+1/−1) lies 5.06 eV above the valence-band top.", "At a charge of +1, it has 1 Si at 1.66 Å, where O had 1 Si at 1.62 Å and 1 La at 2.46 Å (of which 1 La is now 2.68 Å away). At a charge of −1, it has 2 La at 2.31 to 2.37 Å, 5 O at 2.51 to 2.82 Å and 3 Si at 2.70 to 2.81 Å, where O had 1 Si at 1.62 Å, 1 La at 2.46 Å and 1 O at 2.64 Å, and lies 1.5 Å off the site. At a charge of 0 the defect has the localised electron. 100% of its orbital is on one La. The La's 8 bonds to O, of 2.40 to 3.37 Å, change by between −0.14 and +0.23 Å, and its bond to F, of 2.88 Å, shortens by 0.02 Å.", "The following capture's numbers are only for information, and aren't settled, since the energy of one of its two charges isn't. At a charge of 0 the defect can capture a hole from the valence-band top, which frees 4.78 eV. The atoms then move, by 3.3 amu^½ Å in mass-weighted distance, and give 1.21 eV to phonons, so the emission peaks at 3.57 eV. Of that relaxation, 0.42 eV is the correction for the cell's size, mostly for the ions' polarisation beyond it. The motion and its forces are only those within the cell. By the forces that set off that motion, the phonons' mean energy is 58 meV, and so the Huang–Rhys factor is 21. That makes the band 0.63 eV wide at half its height in the cold, and 0.70 eV at 300 K. The two states' parabolas cross 2.6 eV up, which is the classical barrier to capture without light. Any error in HSE06's gap passes into these energies.", "Much of the conduction-band bottom lies on La, whose 4f levels r²SCAN misplaces, so the defect's levels are less sure than usual.", "At a charge of 0 the electron settles on La, whose empty 4f levels r²SCAN puts too low, so that charge's energy and levels aren't settled. Whether a charge more negative than 0 is stable isn't known, since that turns on an energy that this method can't give.", "These numbers aren't settled, and are only for information. With the Fermi level at the valence-band top, the formation energy came out at 1.66 eV at a charge of 0 and 6.99 eV at −1. A localised carrier's energy is from an orbital of the distorted cell without it, and moves with its band edge from r²SCAN to HSE06. Counted from the valence-band top, the runs put the level (+1/0) at 4.78 eV and the level (0/−1) at 5.33 eV.", "F₂ and O₂ are taken as no richer than at 1000 K and 1 bar, and all else is at 0 K. With the Fermi level less than 3.13 eV above the valence-band top its energy is below zero, so it would form until it had pushed the Fermi level back.", "Only the nearest neighbours are listed, so longer bonds may be left out. HSE06 often makes so wide a gap too narrow, by a few tenths of an eV or, in the widest, by over 2 eV, so levels may lie further from one edge or both than is given, and one just inside the true gap may be missed. The edges' error also passes into the formation energies of charged states, and of those with a shallow or localised carrier.", "The remaining notes are on the crystal's structure and ground state.", "The crystal lies 18 meV per atom above another structure of this formula, in space group P4_1."], "on_the_method": {"known_error": "Twenty donors' levels were 0.15 eV from measured ones on average, but the seven deeper than 0.1 eV were 0.4 off and the worst 1.4; formation energies were 0.5 eV off for Schottky and Frenkel pairs, nearly all in halides, and a like calculation of neutral oxygen vacancies was 0.8 eV off."}}, "run_times": {"this_property": ["Our DFT code, r²SCAN single point (22 atoms, 36 k-points): 34 s on 4 vCPUs (Intel Xeon).", "Our DFT code, HSE06 single point with band energies (22 atoms, 3×3×3 k-mesh, bands at 2 k-points): 97 s on 16 vCPUs (AMD EPYC).", "Our DFT code, r²SCAN single point with band energies (22 atoms, 72 k-points, bands at 4 k-points): 18 s on 16 vCPUs (Intel Xeon).", "Our DFT code, r²SCAN DFPT Γ-point phonons, permittivity and Born charges with their ground state (22 atoms, 36 k-points, further k-points of its own for the field's response): 75 s on 16 vCPUs (AMD EPYC).", "pydefect, finite-size charge corrections, 22 runs: 1 to 3 s each on 4 vCPUs, summing to 49 s.", "Its runs, timed or not, include those on the perfect crystal, and any on an element, but not those behind its hull of competing phases."]}}